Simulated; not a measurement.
{"material": "amorphous SiO₂/largely crystalline HfO₂ with an oxide layer of 50% B and 50% P", "family": "dipole layers between amorphous silica and largely crystalline hafnia", "design": {"dopant": "P", "codopant": "B", "share": 50}, "added_cations_1e14_per_cm2": {"B": 3.63, "P": 3.63}, "method": "Learned potentials made this structure. NEP89 quenched the two films, and PET-MAD relaxed them, and then, with every mass set to 25 u, melted the middle of the stack at 5000 K, held it at 3200 K for 4.5 ps, cooled it to 1400 K in 9 ps and then to 100 K, and relaxed it. r²SCAN at 500 eV (PAW, Γ point, dipole correction) then relaxed it for up to 12 steps, towards 0.12 eV/Å. Atoms tagged 0 stayed where the potentials put them, and those tagged 2 moved as one body. The undoped stacks' and crystalline oxides' values were calculated beforehand in the DFT code, with the same PAW files. A threshold shift is the vacuum step of a blank, which is the same stack with a layer of HfO₂, less this stack's. In trials with P alone, no chain of bonds joined the silica to the hafnia in 3 of 16 cells. The shift of such a cell is that of two separate faces with the oxide between them, and not of a bonded gate stack.", "check_against_measurements": "This method missed its check: for six elements, differences between mean shifts were 0.32 V off, where 0.25 was allowed and predicting no change gives 0.44. That supports a large change's direction, and not its size. The other quantities are unchecked. No measured shift was compared for B. No measured shift was compared for P.", "limits": "There is no silicon channel, gate metal or fixed charge, and the layer was put at the interface by hand. The potentials have no explicit long-range electrostatics. PET-MAD's energies favour large dipoles more than r²SCAN's do, so it probably exaggerates differences between layers. The slab's free faces can set its gap. The melt's height is fixed by an assumed volume for each oxide, which the added thickness mostly repeats.", "note": "This is one small glass. Its step scatters from glass to glass by 0.6 to 1.2 V, depending on the layer, so only the mean of many is a prediction. A state's shares are as the DFT code divides it among the atoms, and another division would give other shares.", "zero_of_the_shifts": "The blank only adds HfO₂ to HfO₂, which should shift nothing, yet its vacuum step lies 0.26 ± 0.05 V from that of the stack with no layer, for an unknown cause. So the zero of these shifts is unsure by about that much, and those from the blank were mostly more negative than the measured ones.", "threshold_shift_of_all_cells_V": {"mean": -0.343, "standard_error": 0.113, "cells": 126, "mean_from_the_stack_with_no_layer": -0.078}, "r2SCAN": {"vacuum_step_hafnia_less_silica_eV": -0.296, "slab_gap_eV": 4.22, "highest_filled_state_shares": {"O": 0.95, "Si": 0.0, "Hf": 0.05, "P": 0.0, "B": 0.0}, "lowest_empty_state_shares": {"O": 0.37, "Si": 0.0, "Hf": 0.63, "P": 0.0, "B": 0.0}, "threshold_shift_V": -0.999, "largest_force_left_eV_per_angstrom": 0.083, "dopants": {"B": {"effective_coordination_number": 2.67, "oxygen_bond_angstrom": 1.333, "share_of_its_oxygens_on_Si": 0.27, "share_of_its_oxygens_on_Hf": 0.55}, "P": {"effective_coordination_number": 3.93, "oxygen_bond_angstrom": 1.535, "share_of_its_oxygens_on_Si": 0.2, "share_of_its_oxygens_on_Hf": 0.6}}, "Si_O_Si_bridges": 45, "oxygens_on_one_Si": 7, "O_O_bonds": 0}, "structure_from_the_learned_potentials": {"cell_angstrom": [10.5, 10.5, 29.0], "elements": "O O Si O O O O Si O O O Si O O O Si O Si Si O O O O O O O Si O Si Si O O O Si O O Si O Si O Si O O O O Si O O Si O Si O O O O Si O O Si O O Si Si O O Si Si O Si Si O O O O Hf O O O O O O O O O Hf Hf O Hf Hf O O Hf O Hf O O O Hf O Hf Hf O O O O O O Hf Hf O O O Hf Hf O O Hf O Hf O O Hf O O O Hf O O O O Hf Hf O Hf O O O Hf O O O O Hf Hf O P B O B O O O P O O O P O O B B O O P O O O O", "tags": "100010011000011001001011001001101010111110011001111100111000010011110011221211122212221211122112112121212221221112121211222212211112221121112121111111111111111111111111", "positions_angstrom": [[6.795, 10.11, 8.79], [10.329, 9.98, 5.252], [3.38, 1.358, 5.955], [6.757, 5.049, 8.149], [0.937, 9.595, 9.645], [6.169, 8.656, 5.452], [4.841, 9.188, 7.634], [5.987, 8.544, 11.338], [6.68, 3.32, 14.446], [3.032, 5.545, 5.027], [8.821, 7.913, 5.328], [7.364, 7.682, 5.995], [7.902, 3.769, 6.18], [7.12, 7.974, 10.304], [2.673, 2.332, 9.886], [0.332, 0.782, 6.071], [10.494, 8.426, 7.36], [3.965, 2.203, 8.959], [10.331, 9.633, 8.45], [9.469, 2.91, 8.176], [9.054, 4.651, 10.284], [4.723, 3.605, 8.776], [5.158, 5.997, 10.1], [4.863, 1.005, 9.527], [10.488, 4.592, 6.472], [1.016, 7.548, 5.061], [10.108, 3.684, 9.509], [3.54, 8.05, 5.69], [9.413, 3.357, 6.616], [5.686, 5.494, 11.599], [3.754, 3.434, 14.403], [0.295, 0.471, 7.674], [0.253, 2.665, 10.631], [10.304, 8.426, 5.73], [5.215, 7.369, 12.258], [1.853, 0.997, 5.635], [1.048, 9.54, 11.245], [7.243, 5.903, 12.032], [7.265, 10.403, 13.689], [8.716, 3.89, 12.72], [1.7, 2.104, 11.127], [9.912, 2.078, 5.748], [6.963, 6.157, 5.692], [6.208, 4.033, 10.84], [0.824, 4.627, 8.945], [3.625, 4.202, 5.793], [1.872, 6.428, 7.193], [1.75, 8.058, 11.601], [7.588, 8.719, 8.94], [4.854, 9.155, 10.354], [5.774, 4.646, 9.38], [1.58, 0.559, 11.659], [3.558, 1.579, 7.562], [3.666, 2.724, 5.104], [7.72, 1.334, 13.03], [5.207, 10.018, 9.012], [8.515, 9.651, 14.404], [4.324, 0.111, 5.488], [2.386, 6.914, 5.709], [5.187, 4.408, 6.161], [7.48, 7.823, 7.595], [0.41, 7.564, 12.471], [4.714, 9.126, 6.033], [2.556, 3.998, 7.017], [10.246, 9.068, 12.195], [8.706, 5.214, 11.788], [7.966, 2.812, 13.654], [4.489, 8.614, 14.3], [6.7, 4.818, 6.538], [1.29, 4.928, 7.428], [9.89, 6.335, 12.125], [9.021, 9.337, 9.264], [6.424, 5.666, 23.909], [1.174, 8.42, 22.148], [2.737, 2.317, 17.509], [1.166, 5.692, 21.957], [6.173, 0.135, 14.855], [1.233, 3.625, 18.028], [9.47, 2.033, 17.132], [4.678, 8.422, 22.136], [4.677, 0.447, 21.951], [6.425, 0.416, 23.904], [6.389, 7.11, 19.894], [2.922, 5.667, 23.902], [9.927, 9.54, 22.446], [8.173, 1.703, 23.541], [2.934, 9.6, 20.335], [8.173, 6.952, 23.538], [1.173, 10.498, 19.788], [9.942, 9.593, 20.331], [5.524, 5.415, 16.222], [4.674, 1.704, 23.535], [4.673, 3.17, 22.146], [4.592, 0.256, 19.754], [9.704, 4.51, 20.361], [9.924, 8.104, 23.973], [1.046, 7.264, 13.974], [8.445, 0.444, 19.83], [6.422, 8.107, 23.96], [4.812, 5.746, 19.917], [4.674, 6.957, 23.53], [2.585, 9.708, 15.897], [6.422, 2.857, 23.97], [3.953, 6.702, 18.44], [1.17, 3.168, 22.145], [9.921, 5.663, 23.909], [8.18, 8.417, 22.148], [9.562, 6.477, 16.984], [9.92, 4.286, 22.438], [9.921, 2.855, 23.966], [2.805, 1.304, 19.183], [8.433, 7.303, 18.496], [8.079, 5.734, 19.8], [2.921, 4.288, 22.438], [7.888, 2.332, 19.255], [2.928, 8.106, 23.959], [4.654, 9.948, 15.943], [9.928, 0.414, 23.917], [9.9, 3.306, 18.796], [6.176, 7.859, 16.562], [2.922, 2.856, 23.965], [2.927, 9.539, 22.434], [8.18, 0.441, 21.96], [4.675, 5.692, 21.953], [0.729, 6.433, 18.049], [1.172, 1.703, 23.537], [2.929, 0.415, 23.902], [4.29, 1.47, 16.352], [1.496, 1.425, 16.207], [6.457, 9.849, 20.254], [5.311, 3.368, 15.942], [6.424, 4.288, 22.44], [8.171, 3.163, 22.146], [1.171, 6.954, 23.537], [10.294, 1.523, 19.703], [5.549, 1.904, 19.27], [8.172, 5.691, 21.956], [2.442, 5.493, 18.053], [6.45, 4.555, 20.176], [6.545, 2.97, 17.404], [1.17, 0.445, 21.956], [8.751, 4.816, 18.049], [6.431, 9.539, 22.435], [6.751, 8.556, 18.494], [2.437, 3.064, 12.295], [1.41, 5.974, 14.8], [9.514, 9.298, 15.266], [0.116, 10.189, 15.331], [5.176, 7.679, 13.697], [3.73, 3.974, 17.222], [7.872, 6.104, 15.777], [2.006, 5.071, 13.571], [6.439, 6.534, 15.782], [8.015, 10.023, 18.187], [4.289, 4.905, 12.451], [9.575, 8.206, 16.004], [1.296, 10.403, 16.326], [6.069, 6.82, 14.29], [2.476, 6.145, 15.833], [9.373, 2.259, 15.928], [6.639, 2.45, 18.644], [5.012, 9.741, 17.977], [0.126, 5.401, 15.348], [3.193, 4.089, 13.194], [3.069, 4.752, 19.978], [9.251, 2.517, 14.699], [0.958, 10.027, 17.775], [6.663, 9.515, 12.443]]}, "structure_after_r2SCAN": {"cell_angstrom": [10.5, 10.5, 29.0], "elements": "O O Si O O O O Si O O O Si O O O Si O Si Si O O O O O O O Si O Si Si O O O Si O O Si O Si O Si O O O O Si O O Si O Si O O O O Si O O Si O O Si Si O O Si Si O Si Si O O O O Hf O O O O O O O O O Hf Hf O Hf Hf O O Hf O Hf O O O Hf O Hf Hf O O O O O O Hf Hf O O O Hf Hf O O Hf O Hf O O Hf O O O Hf O O O O Hf Hf O Hf O O O Hf O O O O Hf Hf O P B O B O O O P O O O P O O B B O O P O O O O", "tags": "100010011000011001001011001001101010111110011001111100111000010011110011221211122212221211122112112121212221221112121211222212211112221121112121111111111111111111111111", "positions_angstrom": [[6.784, 10.094, 8.824], [10.329, 9.98, 5.252], [3.38, 1.358, 5.955], [6.757, 5.049, 8.149], [0.951, 9.559, 9.618], [6.169, 8.656, 5.452], [4.841, 9.188, 7.634], [5.989, 8.464, 11.303], [6.702, 3.219, 14.311], [3.032, 5.545, 5.027], [8.821, 7.913, 5.328], [7.364, 7.682, 5.995], [7.902, 3.769, 6.18], [7.122, 7.912, 10.266], [2.64, 2.305, 9.828], [0.332, 0.782, 6.071], [10.494, 8.426, 7.36], [3.968, 2.196, 8.958], [10.331, 9.633, 8.45], [9.469, 2.91, 8.176], [9.074, 4.651, 10.243], [4.723, 3.605, 8.776], [5.187, 5.968, 10.085], [4.837, 0.979, 9.538], [10.488, 4.592, 6.472], [1.016, 7.548, 5.061], [10.124, 3.666, 9.502], [3.54, 8.05, 5.69], [9.413, 3.357, 6.616], [5.736, 5.457, 11.58], [3.805, 3.373, 14.317], [0.295, 0.471, 7.674], [0.255, 2.628, 10.614], [10.304, 8.426, 5.73], [5.275, 7.231, 12.21], [1.853, 0.997, 5.635], [1.074, 9.485, 11.215], [7.294, 5.863, 12.037], [7.287, 10.328, 13.6], [8.757, 3.809, 12.634], [1.702, 2.047, 11.086], [9.912, 2.078, 5.748], [6.963, 6.157, 5.692], [6.28, 4.009, 10.803], [0.841, 4.61, 8.942], [3.625, 4.202, 5.793], [1.872, 6.428, 7.193], [1.791, 8.004, 11.528], [7.594, 8.71, 8.942], [4.842, 9.092, 10.345], [5.794, 4.626, 9.374], [1.598, 0.502, 11.618], [3.558, 1.579, 7.562], [3.666, 2.724, 5.104], [7.766, 1.238, 12.911], [5.196, 9.993, 9.029], [8.493, 9.523, 14.316], [4.324, 0.111, 5.488], [2.386, 6.914, 5.709], [5.187, 4.408, 6.161], [7.48, 7.823, 7.595], [0.47, 7.496, 12.419], [4.714, 9.126, 6.033], [2.556, 3.998, 7.017], [10.285, 8.992, 12.163], [8.745, 5.169, 11.765], [8.0, 2.718, 13.544], [4.598, 8.506, 14.171], [6.7, 4.818, 6.538], [1.29, 4.928, 7.428], [9.95, 6.271, 12.087], [9.019, 9.345, 9.26], [6.464, 5.357, 23.663], [1.214, 8.111, 21.902], [2.732, 2.145, 17.357], [1.206, 5.383, 21.711], [6.195, 0.107, 14.747], [1.215, 3.425, 17.808], [9.489, 1.662, 16.939], [4.718, 8.113, 21.891], [4.717, 0.138, 21.706], [6.464, 0.107, 23.658], [6.399, 6.808, 19.67], [2.962, 5.358, 23.657], [9.967, 9.231, 22.2], [8.212, 1.394, 23.295], [2.972, 9.324, 20.09], [8.213, 6.643, 23.293], [1.215, 10.228, 19.56], [9.991, 9.301, 20.077], [5.792, 5.124, 16.412], [4.714, 1.396, 23.289], [4.713, 2.862, 21.9], [4.613, 0.003, 19.549], [9.722, 4.224, 20.109], [9.964, 7.796, 23.727], [1.141, 7.181, 13.896], [8.496, 0.14, 19.597], [6.462, 7.798, 23.714], [4.835, 5.431, 19.673], [4.714, 6.648, 23.284], [2.622, 9.564, 15.635], [6.462, 2.548, 23.724], [3.9, 6.504, 18.316], [1.21, 2.859, 21.9], [9.961, 5.354, 23.663], [8.22, 8.108, 21.902], [9.548, 6.263, 16.755], [9.959, 3.978, 22.193], [9.961, 2.546, 23.72], [2.842, 1.06, 18.982], [8.417, 7.035, 18.26], [8.093, 5.451, 19.56], [2.96, 3.979, 22.193], [7.937, 2.042, 19.075], [2.967, 7.797, 23.714], [4.676, 9.839, 15.786], [9.967, 0.105, 23.672], [9.891, 3.027, 18.565], [6.206, 7.625, 16.362], [2.961, 2.547, 23.72], [2.967, 9.23, 22.189], [8.22, 0.132, 21.715], [4.715, 5.383, 21.707], [0.699, 6.234, 17.824], [1.212, 1.394, 23.292], [2.968, 0.106, 23.656], [4.273, 1.319, 16.193], [1.52, 1.266, 15.995], [6.486, 9.558, 20.023], [5.361, 3.153, 15.841], [6.464, 3.979, 22.194], [8.21, 2.854, 21.9], [1.211, 6.645, 23.291], [10.343, 1.25, 19.47], [5.587, 1.651, 19.108], [8.211, 5.382, 21.711], [2.414, 5.3, 17.889], [6.498, 4.25, 19.917], [6.621, 2.577, 17.193], [1.209, 0.136, 21.711], [8.768, 4.552, 17.774], [6.47, 9.231, 22.189], [6.747, 8.286, 18.295], [2.486, 2.948, 12.244], [1.466, 5.848, 14.662], [9.532, 9.138, 15.116], [0.151, 10.012, 15.102], [5.134, 7.446, 13.644], [3.766, 3.786, 17.086], [7.894, 5.996, 15.381], [2.065, 4.998, 13.411], [6.445, 6.266, 15.661], [8.029, 9.732, 17.962], [4.318, 4.791, 12.324], [9.623, 8.029, 15.823], [1.333, 10.243, 16.089], [5.675, 6.35, 14.283], [2.529, 5.965, 15.702], [9.411, 2.002, 15.757], [6.689, 2.14, 18.467], [5.031, 9.517, 17.764], [0.173, 5.244, 15.135], [3.247, 3.999, 13.098], [3.09, 4.446, 19.766], [9.296, 2.406, 14.568], [1.008, 9.829, 17.526], [6.67, 9.441, 12.371]]}, "run_times": ["melt and quench of 2 cells with the learned potential PET-MAD, 64 runs (168 atoms): 2,124 to 6,098 s each on 4 vCPUs (AMD EPYC, Intel Xeon).", "r²SCAN relaxation, 128 runs (168 atoms): 118 to 1,279 s each on 16 vCPUs (AMD EPYC, Intel Xeon).", "HSE06 single point, 4 runs (168 atoms): 417 to 1,063 s each on 16 vCPUs (AMD EPYC, Intel Xeon)."]}